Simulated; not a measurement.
{"formula": "LuTaO4", "space_group": "I4_1/a", "property": "orbital make-up of the electronic states", "method": {"name": "r²SCAN, with Löwdin's projections of the states", "program": "our DFT code", "known_error": "In our tests on 61 crystals, our DFT code and VASP agreed within 0.05 eV on a centre and 1 point on a share nine times in ten, but another choice of orbitals often changes a share by 10 to 60% of itself, and typically moves a centre by 0.1 eV, or by 0.3 for an early metal's d and 0.7 for a metal's p."}, "notes": ["Our DFT code projects the states on free atoms' orbitals, made orthogonal by Löwdin's method, and our own script averages over energy, so counts and shares are approximate.", "A shell's centre is the mean energy of the middle 80% of its filled states, over all its element's atoms, and its marks are the means around their 10% and 90% points. Its count includes its share of the bonds, so a formally empty shell has one too.", "What a shell has below the lowest energy that is counted, as in the 2s bands of N, O and F, is left out, so its count can be short.", "Energies are from the valence-band top, and states are counted down to −12 eV. A shell may have gaps between its marks, so its centre is a mean and needn't be a level. Weight in a distant band can pull a mark far out, and the centre too.", "The shares of the highest filled and the lowest empty state are means over any states that are degenerate with them. Those within 0.3 eV can differ, since a flatter band nearby can outweigh that state.", "The rest of the states lies in shells that aren't named, such as most elements' outer s, or in no orbital, as between the atoms. Most metals' empty p shells aren't projected on, so their neighbours' counts and shares take in part of that weight.", "The d shell of Lu is wide enough to take in part of the neighbours' states, so its weight in the filled states can be too high.", "r²SCAN puts Lu's filled 4f levels too high, so their centre is too shallow, and their share of the highest filled states can be too high.", "These states are calculated without spin–orbit coupling, which would split Lu 4f and Ta 5d.", "The remaining notes are on the crystal's structure and ground state.", "In a wide-gap oxide of Ti, V, Nb, Ta, Mo or W, the gap in r²SCAN is typically 0 to 15% below the measured edge of absorption, by our tests."], "values": {"filled_shells": {"Lu 5d": {"electrons_per_atom": 1.1, "centre_eV": -3.12, "lower_mark_eV": -4.6, "upper_mark_eV": -1.0}, "Lu 4f": {"electrons_per_atom": 14.0, "centre_eV": -1.57, "lower_mark_eV": -2.1, "upper_mark_eV": -1.1}, "Ta 5d": {"electrons_per_atom": 2.4, "centre_eV": -3.53, "lower_mark_eV": -4.6, "upper_mark_eV": -1.6}, "O 2p": {"electrons_per_atom": 4.9, "centre_eV": -2.33, "lower_mark_eV": -4.3, "upper_mark_eV": -0.5}}, "shares_within_0.3_eV_of_the_valence_band_top_percent": {"O 2p": 90, "Lu 4f": 6, "Lu 5d": 1, "Ta 5d": 1, "the rest": 2}, "shares_within_0.3_eV_of_the_conduction_band_bottom_percent": {"Ta 5d": 72, "O 2p": 16, "Lu 5d": 7, "the rest": 5}, "shares_of_the_highest_filled_state_percent": {"O 2p": 95, "Lu 4f": 3, "the rest": 1}, "shares_of_the_lowest_empty_state_percent": {"Ta 5d": 73, "O 2p": 12, "Lu 5d": 12, "the rest": 3}}, "structure": {"origin_choice": 2, "cell": {"a": 5.134, "c": 10.794}, "sites": [["Lu", "4a", 0, 0.25, 0.125], ["Ta", "4b", 0, 0.25, 0.625], ["O", "16f", 0.1848, 0.0007, 0.2834]], "relaxed_in": "r²SCAN", "starting_structure": "a guess, made by putting other elements into another crystal's structure, and relaxing or resizing it with learned potentials"}, "ground_state": {"method": "r²SCAN", "program": "our DFT code", "energy_above_hull_meV_per_atom": 14, "magnetic_order": "none"}, "notes_on_the_results": {"notes": ["The remaining notes are on the crystal's structure and ground state.", "The crystal lies 14 meV per atom above another structure of this formula, one from the Materials Project in space group P2/c."]}, "run_times": {"this_property": ["Our DFT code, r²SCAN single point with density of states (12 atoms, 6×6×6 k-mesh, 12×12×12 k-mesh for the density of states): 14 s on 16 vCPUs (AMD EPYC)."]}}